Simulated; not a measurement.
{"material": "amorphous Ta₂O₅", "defect": "interstitial F", "method": "These results are calculated by density functional theory, in the hybrid HSE06 unless a key names another functional. The film is modelled by 6 periodic cells, with no surface, which were chosen from 8 for a low energy and a wide gap. First the learned potential PET-MAD-S 1.6 quenched them from the melt at about 70 K/ps, with springs to keep hot anions from pairing. r²SCAN then aged each by keeping whichever of over 100 local disturbances lowered it, and r²SCAN+rVV10 relaxed it to zero stress. Plain r²SCAN then relaxed its atoms once more. Each site is a random hollow of a cell. The film only relaxes about the defect, and isn't melted or annealed with it, so an impurity that was there during growth may be bonded otherwise. The search can move the defect by a bond or more, and to another place at each charge. Our plane-wave PAW DFT code relaxed each charge at fixed volume and spin, first in r²SCAN (500 eV) from distorted starts and from the neighbouring charges' structures, and then in HSE06 (450 eV) from the best of those, at Γ. Spin–orbit coupling and zero-point motion are left out. Charged cells have Kumagai and Oba's correction, and vertical levels that of Gake et al., both in our own code, with the film's dielectric constants from perturbation theory in r²SCAN, at Γ in one to three of its cells.", "known_error": "In our tests, mostly on vacancies, H and main-group guests in oxides and nitrides, a site's thermodynamic level in HSE06 moved by 0.05 eV in VASP at the same structures (root mean square), by 0.2 in a cell four times as large, and by 0.2 with 60% more starts, which moved a mean of six sites by 0.1. Most hardly moved, and a few by 1 eV or more. Those starts moved HSE06's vertical levels by 0.4 eV, and formation energies in both HSE06 and r²SCAN by 0.2, apart from two sites in Si₃N₄. Where we compared them, HSE06's gaps of such cells lay from about 1.5 eV under measured ones (SiO₂ and AlN) to about 1 over (Nb₂O₅), so whether a level near an edge is in a real film's gap isn't settled.", "check_against_measurements": "In HSE06, eleven vertical levels in amorphous oxides were 0.9 eV from measured absorption, photoemission and detrapping energies (root mean square), which misses our bar of 0.6, though an absorption also has the attraction that these leave out. The error in a change was 1.2 eV, against 2.1 for predicting none. HSE06's thermodynamic levels in two silicate glasses failed against redox potentials in melts: under 80% of pairs were in order, and changes were worse than predicting none. A melt compensates each charge and these cells don't, and the errors follow the defect's charge, by about 1 eV for each unit.", "definitions": "A level is the Fermi level at which two relaxed charges are equal in energy, whatever barrier lies between them. A vertical level keeps the atoms of its first charge, and has no attraction between electron and hole. Each method's edges are its own highest filled and lowest empty levels of the same cell with nothing added. They can be tail states, and they and the film's own traps can lie on the miscoordinated atoms that a fast quench leaves. U is the level at which a charge gains an electron less that at which it loses one. It is given only at sites where every carrier is on or beside the defect, so its mean needn't be the difference of the mean levels. A carrier counts as spread if under about half of it lies in a sphere of 15 atoms' volume. So small a cell can't hold a shallow, hydrogen-like state. A state with no unpaired electron is spin-restricted. Each method has its own state of each charge, which is the lowest that it found, except that one with a spread carrier has to be 0.7 eV lower to count, and one with a carrier trapped elsewhere 0.5 eV. Charges that weren't tried can be lower, as the film itself can trap further carriers. A bond is any contact within 0.45 Å of the covalent radii's sum that no third atom bridges at over 80°. Formation energies have the Fermi level at the method's own valence edge, and exchange atoms with F₂ molecules. They leave out what the glass itself gained, where undoing the defect shows a gain. An atom's spin or share is that in its Voronoi cell.", "charges_tried": ["0", "−1"], "site": "1 of 6", "place_angstrom": [6.48, 0.61, 2.25], "the_host_cells_atoms_by_number_of_bonds_in_r2scan": {"O": {"2": 53, "3": 22}, "Ta": {"5": 9, "6": 20, "7": 1}}, "structure_before_relaxing_made_from_the_r2scan_host": {"lattice_angstrom": [[11.413, -0.349, -0.217], [-0.349, 11.32, 0.13], [-0.217, 0.13, 11.125]], "positions_angstrom": {"O1": [8.39, 8.03, 9.64], "O2": [5.21, 3.06, 1.51], "O3": [7.69, 10.3, 8.72], "O4": [4.25, 1.83, 8.13], "O5": [6.27, 1.08, 4.28], "O6": [5.85, 6.81, 9.1], "O7": [4.13, 5.44, 6.31], "O8": [10.69, 1.02, 4.06], "O9": [8.63, 0.53, 6.04], "O10": [5.92, 9.08, 10.5], "O11": [3.2, 9.25, 10.87], "O12": [-0.06, 3.34, 7.17], "O13": [9.57, 10.36, 0.02], "O14": [6.86, 10.73, 1.04], "O15": [0.57, 10.47, 2.25], "O16": [1.5, 1.7, 1.94], "O17": [8.65, 8.27, 1.44], "O18": [6.28, 3.87, 9.94], "O19": [6.14, 5.51, 0.68], "O20": [3.11, 7.39, 8.04], "O21": [9.28, 5.94, 2.8], "O22": [1.87, -0.03, 10.65], "O23": [9.98, 3.54, 9.46], "O24": [7.25, 4.32, 3.04], "O25": [9.88, 3.52, 2.8], "O26": [8.43, 2.85, 4.96], "O27": [3.79, 1.83, 3.54], "O28": [4.26, 0.06, 5.82], "O29": [0.79, 9.4, 8.11], "O30": [2.76, 4.32, 2.14], "O31": [4.85, 0.27, 10.2], "O32": [7.99, 2.65, 7.74], "O33": [5.07, 8.6, 1.82], "O34": [8.62, 4.3, 0.26], "O35": [10.56, 4.83, 5.13], "O36": [10.38, 7.06, 7.51], "O37": [-0.1, 9.56, 10.89], "O38": [4.64, -0.11, 1.82], "O39": [7.36, 7.9, 7.12], "O40": [9.51, 7.58, 5.26], "O41": [2.03, 5.76, 4.74], "O42": [10.84, 8.05, 3.03], "O43": [1.51, 5.67, 7.2], "O44": [3.31, 2.27, -0.01], "O45": [3.38, 6.04, 10.67], "O46": [-0.06, 10.22, 5.11], "O47": [5.37, 9.81, 4.08], "O48": [7.79, 2.05, 1.37], "O49": [1.08, 4.5, 9.56], "O50": [0.58, 5.94, 2.25], "O51": [5.66, 3.14, 6.14], "O52": [4.26, 6.37, 3.05], "O53": [8.23, 5.36, 8.29], "O54": [10.3, 0.76, 1.53], "O55": [6.51, 0.71, 7.27], "O56": [1.75, 1.97, 8.68], "O57": [1.31, 8.18, 5.63], "O58": [0.87, 3.44, 4.14], "O59": [4.16, 7.89, 5.22], "O60": [0.0, 1.75, 10.65], "O61": [-0.08, 3.71, 1.16], "O62": [7.08, 7.5, 3.71], "O63": [2.76, 10.75, 8.67], "O64": [1.24, 7.51, 9.92], "O65": [10.34, 6.47, 0.13], "O66": [8.16, 1.45, 9.95], "O67": [2.15, 7.98, 2.87], "O68": [8.76, 9.84, 3.85], "O69": [7.89, 5.47, 5.55], "O70": [9.85, 9.88, 6.76], "O71": [5.2, 9.53, 7.87], "O72": [10.32, 0.97, 8.2], "O73": [2.59, 10.44, 4.03], "O74": [3.85, 4.58, 8.75], "O75": [2.52, 3.27, 6.22], "Ta76": [1.1, 9.34, 3.69], "Ta77": [3.37, 2.61, 1.91], "Ta78": [4.61, 0.02, 3.74], "Ta79": [1.64, 9.44, 9.86], "Ta80": [-0.04, 2.52, 2.77], "Ta81": [3.16, 1.22, 9.7], "Ta82": [8.88, 4.51, 4.22], "Ta83": [5.29, 7.96, 3.55], "Ta84": [5.01, 10.03, 0.52], "Ta85": [5.13, 5.49, 10.12], "Ta86": [-0.27, 8.85, 6.7], "Ta87": [9.63, 10.88, 5.09], "Ta88": [9.72, 8.22, -0.1], "Ta89": [4.08, 3.7, 7.03], "Ta90": [6.92, 3.82, 1.33], "Ta91": [2.92, 6.97, 6.23], "Ta92": [0.11, 2.85, 9.08], "Ta93": [0.8, 4.33, 5.88], "Ta94": [10.36, 4.92, 1.32], "Ta95": [4.39, 11.24, 7.65], "Ta96": [8.16, 3.8, 9.28], "Ta97": [2.38, 6.06, 2.94], "Ta98": [8.63, 6.63, 6.84], "Ta99": [8.56, 0.57, 0.56], "Ta100": [8.53, 0.69, 8.09], "Ta101": [6.61, 8.67, 8.83], "Ta102": [0.32, 0.05, 0.55], "Ta103": [9.0, 7.9, 3.32], "Ta104": [2.12, 6.02, 9.21], "Ta105": [7.01, 1.89, 5.72], "F106": [6.48, 0.61, 2.25]}}, "gap_in_hse06_ev": 4.85, "gap_in_r2scan_ev": 3.75, "levels": [{"charges": "0/−1", "above_valence_edge_in_hse06_ev": 1.14, "below_conduction_edge_in_hse06_ev": 3.71, "above_valence_edge_in_r2scan_ev": 0.48, "notes_on_hse06": ["Here a carrier lies mainly on the film's atoms beyond the defect's first neighbours at charge 0, in a trap that the film has anyway or that the defect made."]}], "states_in_hse06": [{"charge": "0", "unpaired_electrons": 1, "carriers": "some trapped elsewhere in the film", "lowest_of_the_charges_tried_at_fermi_levels": "below 1.14 eV", "formation_energy_in_hse06_ev": -0.83, "formation_energy_in_r2scan_ev": -1.13, "bonds_of_the_added_F": "Ta at 1.88 Å", "atoms_with_most_spin": [{"atom": "O31", "spin": 0.62, "from_the_added_atom_angstrom": 5.0, "bonds": "Ta at 2.09, Ta at 2.19, Ta at 2.41 Å"}, {"atom": "O63", "spin": 0.38, "from_the_added_atom_angstrom": 7.0, "bonds": "Ta at 2.04, Ta at 2.11, Ta at 2.21 Å"}], "unpaired_electrons_tried_in_either_method": [1], "starts": {"HSE06": 2, "r²SCAN": 22}, "largest_force_ev_per_angstrom": 0.039, "relaxed_positions_of_atoms_that_moved_over_0.15_angstrom": {"O1": [8.25, 8.04, 9.76], "O2": [5.12, 3.33, 1.37], "O6": [5.85, 6.74, 8.88], "O10": [5.66, 8.85, 10.36], "O11": [3.04, 9.2, 11.01], "O14": [6.64, 10.8, 0.47], "O17": [8.57, 8.31, 1.57], "O19": [6.23, 5.68, 0.55], "O27": [3.9, 1.86, 3.35], "O31": [4.71, 0.05, 9.9], "O33": [5.28, 8.53, 1.83], "O38": [4.69, -0.25, 1.79], "O40": [9.65, 7.52, 5.32], "O48": [7.57, 2.16, 1.15], "O54": [10.35, 0.89, 1.38], "O56": [1.68, 1.9, 8.55], "O68": [8.77, 9.7, 4.13], "Ta79": [1.5, 9.34, 9.93], "Ta81": [3.0, 1.2, 9.61], "Ta84": [4.94, 9.81, 0.54], "Ta88": [9.59, 8.25, 0.0], "Ta90": [6.89, 3.97, 1.24], "Ta99": [8.41, 0.56, 0.75], "F106": [8.19, 0.12, 2.57]}}, {"charge": "−1", "unpaired_electrons": 0, "lowest_of_the_charges_tried_at_fermi_levels": "above 1.14 eV", "formation_energy_in_hse06_ev": 0.31, "formation_energy_in_r2scan_ev": -0.66, "correction_included_in_hse06_ev": -0.01, "bonds_of_the_added_F": "Ta at 1.91 Å", "unpaired_electrons_tried_in_either_method": [0], "starts": {"HSE06": 1, "r²SCAN": 14}, "largest_force_ev_per_angstrom": 0.032, "relaxed_positions_of_atoms_that_moved_over_0.15_angstrom": {"O2": [5.13, 3.33, 1.42], "O6": [5.85, 6.78, 8.94], "O10": [5.76, 8.95, 10.4], "O14": [6.8, 10.68, 0.75], "O19": [6.21, 5.68, 0.58], "O27": [3.9, 1.88, 3.43], "O48": [7.54, 2.16, 1.09], "O54": [10.41, 0.86, 1.41], "O66": [8.28, 1.49, 10.02], "O68": [8.77, 9.7, 4.04], "Ta90": [6.89, 3.95, 1.23], "Ta99": [8.48, 0.58, 0.82], "Ta100": [8.51, 0.72, 8.25], "F106": [8.32, 0.42, 2.71]}}]}